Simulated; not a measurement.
{"formula": "RbCuBr3", "space_group": "I4/mmm", "property": "relaxed structure and formation energy", "method": {"name": "r²SCAN+U+rVV10 (U = 3 eV on Cu)", "program": "dft", "known_error": "On oxides, oxysalts and halides of mono- and divalent Cu in our tests, each left out of the fit of its elements' energies, it missed measured formation enthalpies by 0.02 eV per atom on average. Its competing phases and elements may have used any of our builds. Put on one zero, their energies agreed within 0.13 meV per atom in nine of ten, but about one magnetic run in fifty ended in another state."}, "notes": ["A learned potential took the relaxation's first steps, and DFT finished it. No distortion of lower symmetry was looked for, except any that an order of spins or orbitals brings, so the crystal may be unstable against one.", "The hull is built from a list of measured and predicted phases of these elements, in the same method. Most of those were relaxed by a learned potential and then loosely by DFT, which in a few left the potential's cell as it was.", "The energies of the metals with a U, and of O₂, F₂ and Cl₂, each have a shift that is fitted to measured formation enthalpies.", "A label such as Cu1 counts that element's sites, in the structure's order.", "The formation energy is relative to bcc Rb, Cu's fitted energy and solid Br₂.", "This is the lowest state found from seven collinear starts."], "caution": "Some of these results are doubtful; see the notes after them.", "values": {"formation_energy_eV_per_atom": -1.075, "energy_above_hull_meV_per_atom": 0, "band_gap_eV": 0.0, "states_at_fermi_level_per_eV_per_atom": 0.08, "unenhanced_sommerfeld_coefficient_mJ_per_K2_per_mol_of_atoms": 0.19, "density_g_per_cm3": 4.61, "volume_Å3_per_atom": 28.01, "magnetic_order": "none", "dimensions_of_bonding": 3, "is_polar": false, "nearest_neighbours_Å": {"Cu–Br": 2.35, "Rb–Br": 3.63}, "neighbours": {"Rb": "12 Br (4 at 3.63 and 8 at 3.71 Å) [RbBr₁₂ cuboctahedron]", "Cu1": "6 Br (2 at 2.35 and 4 at 2.73 Å, the nearest two 180° apart) [CuBr₆ octahedron, uneven bonds]", "Cu2": "6 Br (4 at 2.39 and 2 at 3.00 Å) [CuBr₆ octahedron, uneven bonds]", "Br1": "2 Cu at 2.35 and 3.00 Å (180° apart) and 4 Rb at 3.63 Å", "Br2": "2 Cu at 2.39 and 2.73 Å (180° apart) and 4 Rb at 3.71 Å"}, "lowest_mixture_of_other_formulas": [{"formula": "Rb3Cu2Br7", "space_group": "Ccce", "share_of_atoms": 0.8, "formation_energy_eV_per_atom": -1.231, "structure_is_by_analogy": true}, {"formula": "CuBr2", "space_group": "C2/m", "share_of_atoms": 0.2, "formation_energy_eV_per_atom": -0.451, "structure_is_from": "the Materials Project"}], "energy_above_that_mixture_meV_per_atom": 0}, "structure": {"cell": {"a": 7.235, "c": 10.702}, "sites": [["Rb", "4d", 0, 0.5, 0.25], ["Cu", "2a", 0, 0, 0], ["Cu", "2b", 0, 0, 0.5], ["Br", "4e", 0, 0, 0.2193], ["Br", "8h", 0.2665, 0.2665, 0]], "relaxed_in": "r²SCAN+U+rVV10 (U = 3 eV on Cu)", "before_relaxation": {"source": "a calculated one from the Open Quantum Materials Database", "space_group": "I4/mmm", "cell": {"a": 7.427, "c": 11.155}, "sites": [["Rb", "4d", 0, 0.5, 0.25], ["Cu", "2a", 0, 0, 0], ["Cu", "2b", 0, 0, 0.5], ["Br", "4e", 0, 0, 0.2085], ["Br", "8h", 0.2716, 0.2716, 0]]}}, "notes_on_the_results": {"notes": ["The states at the Fermi level are averaged over about 0.1 eV. Its bands overlap so little that this average may be what gives it most of them, so they and the Sommerfeld coefficient are only rough.", "Through its 6 Br, each Cu shares corners with 6 Cu (Cu–Br–Cu 180°). That count leaves out Rb.", "Another structure of this formula, one from OQMD in space group I4/mcm, lies 3 meV per atom below the crystal, which counts as a tie, and has nearly the same volume.", "Occupations of the d shells' natural orbitals, out of 1 for each spin, with U = 3 eV on Cu: Cu1, 1.00 × 3, 0.97, 0.89 in both spins; Cu2, 1.00 × 3, 0.99, 0.83 in both spins.", "Any gap is under 0.05 eV, as the valence and conduction bands touch or nearly do. They are at most 0.01 eV apart.", "The crystal comes out as a metal with its U, which suits insulators: a U favours moments, and an order of charges or orbitals that would open a gap can be missed."]}, "run_times": {"relaxation_and_ground_state": ["The learned potential PET-MAD, first guess at the structure, which DFT may not use (10 atoms): 12 s on 4 vCPUs (Intel Xeon).", "r²SCAN+U+rVV10 single point, 10 runs: from 9 s (10 atoms, 75 k-points, light settings) to 70 s (20 atoms, 32 k-points, spin-polarised, light settings) on 4 vCPUs (Intel Xeon), summing to 4.1 min.", "r²SCAN+U+rVV10 single point, 2 runs (20 atoms, 32 k-points, spin-polarised, light settings): 13 to 15 s each on 16 vCPUs (Intel Xeon).", "r²SCAN+U+rVV10 relaxation (10 atoms, 75 k-points, 6 steps): 22 s on 4 vCPUs (Intel Xeon).", "r²SCAN+U+rVV10 relaxation, 2 runs (20 atoms, 72 k-points, spin-polarised, 5 steps): 40 to 41 s each on 16 vCPUs (Intel Xeon).", "r²SCAN+U+rVV10 single point with band energies, 3 runs (10 atoms, 7×7×7 k-mesh): from 7 s (bands at 96 k-points) to 20 s (bands at 252 k-points) on 16 vCPUs, summing to 41 s.", "Together these used 59 vCPU-minutes."]}}